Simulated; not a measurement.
{"formula": "LaAgOSe", "space_group": "P4/nmm", "property": "effective masses", "method": {"name": "r²SCAN without spin–orbit coupling or phonons, as the bare bands' conductivity masses, averaged over each edge's carriers at 300 K", "program": "The DFT code and BoltzTraP2 26.3.1", "known_error": "In our tests against HSE06 with spin–orbit coupling, r²SCAN's mean masses were 8% off for the electrons of 12 semiconductors and 13% off for the holes of nine, which were mostly too light."}, "notes": ["A carrier's mass is the harmonic mean over directions.", "The distance to the next band is the least at one k-point, among the states within 0.1 eV of the edge.", "The remaining notes are on the crystal's structure and ground state.", "r²SCAN puts Cu's and Ag's filled d levels too high, so such a compound's gap is typically 0.6 to 1.1 eV too narrow, and can close."], "structure": {"origin_choice": 2, "cell": {"a": 4.129, "c": 9.42}, "sites": [["Ag", "2a", 0.75, 0.25, 0], ["La", "2c", 0.25, 0.25, 0.3718], ["O", "2b", 0.75, 0.25, 0.5], ["Se", "2c", 0.25, 0.25, 0.8036]], "relaxed_in": "r²SCAN", "starting_structure": "a calculated one from the Open Quantum Materials Database"}, "values": {"electron_mass_mₑ": 0.32, "electron_masses_by_direction_mₑ": {"in the ab plane": 0.31, "along c": 0.37}, "electron_density_of_states_mass_mₑ": 0.31, "effective_density_of_conduction_states_at_300_K_per_cm3": 4.3e+18, "conduction_bottom_at": "Γ", "distance_to_the_next_conduction_band_eV": 1.1, "hole_mass_mₑ": 0.7, "hole_masses_by_direction_mₑ": {"in the ab plane": 0.56, "along c": 1.4}, "hole_density_of_states_mass_mₑ": 1.6, "effective_density_of_valence_states_at_300_K_per_cm3": 4.9e+19, "valence_top_at": "Γ", "distance_to_the_next_valence_band_eV": 0.0}, "ground_state": {"method": "r²SCAN", "program": "dft", "energy_above_hull_meV_per_atom": 0, "magnetic_order": "none"}, "notes_on_the_results": {"notes": ["Two bands meet at the valence top, to within 5 meV.", "The remaining notes are on the crystal's structure and ground state.", "The crystal's relaxation began in space group Pcca with 16 atoms in the primitive cell, and ended within 0.03 Å of the higher symmetry of space group P4/nmm."]}, "run_times": {"this_property": ["r²SCAN single point with band energies, 3 runs (8 atoms, 64 k-points): from 10 s (bands at 40 k-points) to 14 s (bands at 157 k-points) on 4 vCPUs (AMD EPYC), summing to 37 s.", "r²SCAN single point with band energies, 3 runs (8 atoms, 64 k-points): from 9 s (bands at 246 k-points) to 10 s (bands at 320 k-points) on 16 vCPUs (AMD EPYC), summing to 28 s.", "BoltzTraP2, band interpolation and Boltzmann transport (8 atoms, 3 bands, 499 irreducible k-points): 13 s on 4 vCPUs (AMD EPYC).", "Together these used 11 vCPU-minutes."]}}